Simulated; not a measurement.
{"formula": "Sc2HfS5", "space_group": "Cmcm", "property": "effective masses", "method": {"name": "r²SCAN without spin–orbit coupling or phonons, as the bare bands' conductivity masses, averaged over each edge's carriers at 300 K", "program": "The DFT code and BoltzTraP2 26.3.1", "known_error": "In our tests against HSE06 with spin–orbit coupling, r²SCAN's mean masses were 8% off for the electrons of 12 semiconductors and 13% off for the holes of nine, which were mostly too light."}, "notes": ["A carrier's mass is the harmonic mean over directions.", "The distance to the next band is the least at one k-point, among the states within 0.1 eV of the edge.", "Coordinates of k are in the reciprocal axes of the conventional cell.", "The remaining notes are on the crystal's structure and ground state.", "The gap in r²SCAN is typically 20 to 30% too narrow, by our tests."], "structure": {"cell": {"a": 5.012, "b": 12.272, "c": 12.311}, "sites": [["Sc", "8f", 0, 0.1458, 0.0545], ["Hf", "4c", 0, 0.7997, 0.25], ["S", "4c", 0, 0.2482, 0.25], ["S", "8f", 0, 0.0474, 0.6216], ["S", "8f", 0, 0.3186, 0.5742]], "relaxed_in": "r²SCAN", "starting_structure": "a calculated one from the Alexandria database"}, "values": {"electron_mass_mₑ": 0.96, "electron_masses_by_direction_mₑ": {"along a": 0.69, "along b": 1.1, "along c": 1.3}, "electron_density_of_states_mass_mₑ": 1.4, "effective_density_of_conduction_states_at_300_K_per_cm3": 4.2e+19, "conduction_bottom_at": "near k = (0.11, 1, 0)", "distance_to_the_next_conduction_band_eV": 0.08, "hole_mass_mₑ": 0.55, "hole_masses_by_direction_mₑ": {"along c": 0.23, "along b": 1.2, "along a": 2.5}, "hole_density_of_states_mass_mₑ": 0.84, "effective_density_of_valence_states_at_300_K_per_cm3": 1.9e+19, "valence_top_at": "Γ", "distance_to_the_next_valence_band_eV": 0.6}, "ground_state": {"method": "r²SCAN", "program": "dft", "energy_above_hull_meV_per_atom": 76, "magnetic_order": "none"}, "run_times": {"this_property": ["r²SCAN single point with band energies, 6 runs (16 atoms, 24 k-points): from 8 s (bands at 35 k-points) to 35 s (bands at 320 k-points) on 16 vCPUs (AMD EPYC), summing to 2.4 min.", "r²SCAN single point with band energies (16 atoms, 24 k-points, bands at 1 k-point): 10 s on 4 vCPUs (AMD EPYC).", "BoltzTraP2, band interpolation and Boltzmann transport (16 atoms, 6 bands, 687 irreducible k-points): 26 s on 4 vCPUs (AMD EPYC).", "Together these used 40 vCPU-minutes."]}}